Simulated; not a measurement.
{"property": "adsorption energy", "adsorbate": "MeOH", "adsorbate_name": "methanol", "adsorbate_formula": "CH4O", "surface": "TiN(111), with a full layer of O in the places of the next N", "series": ["Adsorption of water and the alcohols, ROH, on TiN(111), with a full layer of O in the places of the next N, changing the group R", "Adsorption of MeOH on TiN(111), changing how the surface is ended"], "definition": "The energy of the slab with one adsorbate, less those of the relaxed clean slab and the free adsorbate, so that a negative one means binding. It has no zero-point, thermal or spin–orbit term.", "method": "Plane-wave PAW DFT, with a dipole correction and Gaussian smearing of 0.2 eV, extrapolated to none. r²SCAN+rVV10 relaxed the slabs at a cutoff of 570 eV with a shifted 2×2 mesh, and their energies are single points with a shifted 3×3 mesh. rev-vdW-DF2, vdW-DF2 and RPBE each relaxed the lowest structure and its references again, with no search of its own (so a looser form may be lower in it) and with the slab scaled to its own lattice, at 510 eV (570 for vdW-DF2). The free adsorbate is in a box, at Γ with 0.01 eV of smearing. The DFT code's cutoffs are the middle of a smooth edge, and its single points have its search for lower electronic states. The slab's runs have no spin.", "slab": "The slab was cut from the bulk crystal, with 7 atomic layers, of which 4 are Ti. The lowest 3 are held at the bulk's places. A held layer of O covers its back. Its cell has 48 Ti, 36 N and 24 O, and one adsorbate on one side, which is 1.08 per nm².", "search": "The learned potential PET-MAD with D3 and another learned potential proposed poses from 208 starts and 48 further moves. DFT took a few steps in 10 trials, and went on to relax 4. The search was for the whole molecule, and didn't look for its reactions, whose products may lie much lower. Starts were put in contact, so a barrier may lie between the gas and a structure here.", "known_errors": "This sort of face wasn't checked against measurements. On others r²SCAN+rVV10 mostly bound small adsorbates too strongly, with mean errors of 23% for atoms, radicals and CO on bare metals, 31% for other molecules there and 41% on bare conducting compounds. Against the RPA on its own structures, on Cu, Ru, Mo and TiN, r²SCAN+rVV10 bound molecules more strongly by 0.42 eV on average (44%, in 38 cases), and atoms and radicals by 0.45 eV (12%, in 17). rev-vdW-DF2 did so by 21% and 13%. In 70 random cases, two searches that were at least as thorough as this one differed by over 0.05 eV in five (by up to 1.2 eV, or about 50%), and in a sixth only one of them found a minimum with the molecule whole. So a lower structure is missed in a few per cent or more. In 25 cases, 1.3 to 2 times the area moved the energy by 0.02 eV on average (1%), and 0.19 at most. On ten metallic faces two more held layers moved CO's and O's energies by 0.06 eV on average (2%), and by 0.13 at most.", "notes": ["The full, ordered layer is an idealised ending."], "doubts": ["Some of these results are doubtful; see the notes after them."], "adsorption_energy_eV": {"r²SCAN+rVV10": -0.49, "rev-vdW-DF2": -0.38, "vdW-DF2": -0.92, "RPBE": -0.14}, "agreement": "The 4 functionals agree on the sign. They span 0.78 eV, or 159% of r²SCAN+rVV10's value.", "in_r²SCAN+rVV10": {"geometry": {"about": "A bond here is a distance within 0.4 Å of the sum of two covalent radii, or 0.3 Å with H.", "binding": "Its O is bonded to 1 Ti of the surface.", "bonds_to_the_surface": {"adsorbate O (which had bonds to 1 C and 1 H) to surface Ti (which had 3 N and 3 O among its neighbours)": {"ang": [2.22], "bond_index_ICOBI": [0.32]}}, "height_of_its_lowest_O_over_the_outermost_O_ang": 1.84, "its_most_changed_bonds_free_and_adsorbed_ang": {"C–O": [[1.42, 1.44]], "O–H": [[0.96, 0.965]], "C–H": [[1.095, 1.09], [1.095, 1.09], [1.088, 1.087]]}, "angles_free_and_adsorbed_deg": {"at its bonded O": [[108.1], [110.2]]}, "largest_move_in_the_slab_but_for_H_ang": {"Ti": 0.56}, "shortest_distance_to_its_periodic_images_ang": 7.81}, "parts_of_the_energy_eV": {"straining_the_slab": 0.59, "straining_the_adsorbate": 0.02, "joining_the_two_in_those_shapes": -1.1}, "rVV10's_term_within_the_whole_eV": -0.19, "bader_charges_e": {"net_on_the_adsorbate's_atoms": 0.1, "at_its_closest_bonds_before_and_after": {"adsorbate O (which had bonds to 1 C and 1 H)": [-1.11, -1.12], "surface Ti (which had 3 N and 3 O among its neighbours)": [2.09, 2.2]}}, "dipole_of_the_free_adsorbate_debye": 1.6, "work_function_clean_and_covered_eV": [5.64, 4.36], "d_band_centre_of_the_clean_site_from_the_fermi_level_eV": {"Ti": 0.69}, "vibrations": {"about": "Harmonic and unscaled. The slab is fixed but for atoms bonded to the adsorbate (unless 6.5 or more times as heavy as their partner), so some modes are partly the slab's. The zero-point change is with all of it fixed. The adsorbed list has only modes with over 12% of their kinetic energy on the adsorbate. Modes against the surface are rough, and those under 100 cm⁻¹ aren't listed.", "free_per_cm": [3829, 3113, 3035, 2982, 1507, 1494, 1472, 1373, 1172, 1082, 1041, 301], "adsorbed_per_cm": [3771, 3155, 3117, 3034, 1495, 1487, 1460, 1345, 1172, 1080, 1009, 552, 307, 223, 211, 154, 137, 103], "change_of_zero_point_energy_on_adsorption_eV": 0.08}, "structure": {"about": "In Å, from the slab's nearest atom, with z along the outward normal.", "cell_ang": [[10.347, 0.0, 0.0], [-5.174, 8.961, 0.0], [0.0, 0.0, 26.0]], "adsorbate": ["C 0.39 -1.05 2.99", "O -0.01 0.10 2.21", "H 0.42 -0.77 4.05", "H -0.29 -1.88 2.83", "H 1.39 -1.31 2.65", "H -0.88 0.40 2.49"], "nearest_atoms_of_the_slab": ["Ti 0.00 0.00 0.00", "O -0.92 1.54 0.40", "O -0.90 -1.56 0.39", "O 1.79 -0.03 0.40", "O 1.72 -3.01 0.36", "O -3.46 -0.02 0.37", "Ti 2.59 -1.53 -0.65", "O -0.88 -4.50 0.36", "Ti 0.01 -3.02 -0.65", "O 4.32 -1.51 0.36", "Ti -2.62 1.48 -0.65", "O 1.72 2.98 0.36"]}}, "as_the_other_functionals_relaxed_it": {"rev-vdW-DF2": {"lattice_longer_by_percent": 0.1, "bond_from_its_O_to_Ti_ang": 2.25}, "vdW-DF2": {"lattice_longer_by_percent": 2.5, "binding": "Its O is bonded to 1 Ti of the surface. Within the slab 3 Ti–N bonds opened.", "bond_from_its_O_to_Ti_ang": 2.12}, "RPBE": {"lattice_longer_by_percent": 1.2, "binding": "Its O is bonded to 1 Ti of the surface. Within the slab 3 Ti–N bonds opened.", "bond_from_its_O_to_Ti_ang": 2.14}}, "orbital_levels_from_the_vacuum_eV": {"about": "An empty level within 1.2 eV of the vacuum is left out.", "r²SCAN+rVV10": {"free_adsorbate": {"highest_filled": -6.6}}}, "notes_on_the_results": {"doubts": ["In vdW-DF2 the adsorbate moved the slab otherwise than in r²SCAN+rVV10, by up to 0.9 Å.", "In RPBE the adsorbate moved the slab otherwise than in r²SCAN+rVV10, by up to 0.9 Å."]}, "runs_below": "They are those on the slab with its adsorbate, and any that ran out of memory. The references' had like inputs, and are left out with their warnings. The first steps were stopped after six on purpose, which the DFT code can call a failure.", "run_times": ["relaxations with a learned potential, and not DFT (114 atoms): 24 s on one shared H100.", "search for poses with the learned potential PET-MAD-S 1.6.0 and D3 (114 atoms): 1,371 s on 16 vCPUs (AMD EPYC).", "r²SCAN+rVV10 first steps from several poses in the DFT code, 3 runs (114 atoms): 377 to 981 s each on 8 vCPUs (AMD EPYC).", "r²SCAN+rVV10 relaxation, 4 runs (114 atoms): 215 to 605 s each on 8 vCPUs (AMD EPYC).", "r²SCAN+rVV10 forces at displaced structures, for vibrations, in the DFT code (114 atoms): 3,072 s on 8 vCPUs (AMD EPYC).", "r²SCAN+rVV10 single point (114 atoms): 912 s on 8 vCPUs (AMD EPYC).", "rev-vdW-DF2 relaxation (114 atoms): 234 s on 8 vCPUs (AMD EPYC).", "rev-vdW-DF2 single point (114 atoms): 161 s on 8 vCPUs (AMD EPYC).", "vdW-DF2 relaxation (114 atoms): 654 s on 8 vCPUs (AMD EPYC).", "vdW-DF2 single point (114 atoms): 180 s on 8 vCPUs (AMD EPYC).", "RPBE relaxation (114 atoms): 529 s on 8 vCPUs (AMD EPYC).", "RPBE single point (114 atoms): 78 s on 8 vCPUs (AMD EPYC)."]}